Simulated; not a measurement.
{"formula": "Ir4SnSi3", "space_group": "Pm", "property": "relaxed structure and formation energy", "method": {"name": "r²SCAN", "program": "our DFT code", "known_error": "On alloys and other crystals with few anions or none in our tests, it missed measured formation enthalpies by 0.05 eV per atom and volumes by 1.5% on average. Its competing phases and elements may have used any of our builds. Put on one zero, their energies agreed within 0.13 meV per atom in nine of ten, but about one magnetic run in fifty ended in another state."}, "notes": ["A learned potential took the relaxation's first steps, and DFT finished it. No distortion of lower symmetry was looked for, except any that an order of spins or orbitals brings, so the crystal may be unstable against one.", "The values with spin–orbit coupling rest on a further run, with no atom moved. All the others leave it out. In our tests on six compounds, our DFT code and VASP differed by 0.01 eV per atom on average in the coupling's effect on the formation energy.", "The hull is built from a list of measured and predicted phases of these elements, in the same method. Most of those were relaxed by a learned potential and then loosely by DFT, which in a few left the potential's cell as it was.", "In our tests the cohesive energies of 22 transition metals missed by 0.4 eV per atom on average, and a compound carries its elements' errors in proportion.", "The states at the Fermi level are averaged over about 0.1 eV.", "A label such as Ir1 counts that element's sites, in the structure's order.", "The formation energy is relative to fcc Ir, grey Sn and diamond Si.", "Our list of phases has no other structure of this formula, so none was compared.", "r²SCAN puts grey tin, the reference for Sn, about 0.1 eV per atom too far below white tin, the metal (against the real difference in Mehl et al., arXiv:2010.07168). So a metal's formation energy can be about 0.1 eV too high for each Sn atom, as our fit to measured intermetallics also finds, with a wide scatter. That changes its energy above the hull only where elemental Sn is a competing phase."], "structure": {"cell": {"a": 5.588, "b": 3.486, "c": 6.389, "beta": 90.96}, "sites": [["Ir", "1a", 0, 0, 0], ["Ir", "1a", 0.4911, 0, 0.0574], ["Ir", "1b", 0.0234, 0.5, 0.5506], ["Ir", "1b", 0.4975, 0.5, 0.4314], ["Sn", "1a", 0.6895, 0, 0.6869], ["Si", "1a", 0.1917, 0, 0.3397], ["Si", "1b", 0.2979, 0.5, 0.8519], ["Si", "1b", 0.8201, 0.5, 0.1938]], "relaxed_in": "r²SCAN", "before_relaxation": {"source": "a calculated one from the Open Quantum Materials Database", "space_group": "Pm", "cell": {"a": 5.639, "b": 3.469, "c": 6.496, "beta": 91.47}, "sites": [["Ir", "1a", 0, 0, 0], ["Ir", "1a", 0.4908, 0, 0.0563], ["Ir", "1b", 0.0225, 0.5, 0.5513], ["Ir", "1b", 0.4968, 0.5, 0.427], ["Sn", "1a", 0.6862, 0, 0.6887], ["Si", "1a", 0.1908, 0, 0.3383], ["Si", "1b", 0.2932, 0.5, 0.8512], ["Si", "1b", 0.818, 0.5, 0.1941]]}}, "values": {"formation_energy_eV_per_atom": -0.529, "energy_above_hull_meV_per_atom": 105, "cohesive_energy_eV_per_atom": 6.25, "band_gap_eV": 0.0, "states_at_fermi_level_per_eV_per_atom": 0.48, "unenhanced_sommerfeld_coefficient_mJ_per_K2_per_mol_of_atoms": 1.13, "density_g_per_cm3": 12.97, "volume_Å3_per_atom": 15.55, "magnetic_order": "none", "formation_energy_with_spin_orbit_eV_per_atom": -0.505, "band_gap_with_spin_orbit_eV": 0.0, "states_at_fermi_level_with_spin_orbit_per_eV_per_atom": 0.49, "dimensions_of_bonding": 3, "is_polar": true, "nearest_neighbours_Å": {"Ir–Si": 2.37, "Ir–Sn": 2.61}, "neighbours": {"Ir1": "5 Si (2 at 2.37, 1 at 2.40 and 2 at 2.60 Å), 1 Sn at 2.63 Å and 2 Ir at 2.76 and 2.87 Å", "Ir2": "5 Si (2 at 2.42, 1 at 2.48 and 2 at 2.67 Å), 1 Sn at 2.63 Å and 4 Ir (1 at 2.76, 1 at 2.87 and 2 at 2.96 Å)", "Ir3": "4 Si (2 at 2.40, 1 at 2.44 and 1 at 2.53 Å), 2 Sn at 2.71 Å and 2 Ir at 2.77 and 3.02 Å", "Ir4": "4 Si (1 at 2.38, 2 at 2.50 and 1 at 2.93 Å), 2 Sn at 2.61 Å and 4 Ir (1 at 2.77, 2 at 2.96 and 1 at 3.02 Å)", "Sn": "6 Ir (2 at 2.61, 2 at 2.63 and 2 at 2.71 Å) and 2 Si at 3.00 Å", "Si1": "6 Ir (3 at 2.40, 1 at 2.48 and 2 at 2.50 Å) and 2 Si at 2.86 Å", "Si2": "6 Ir (5 at 2.42 to 2.60 and 1 at 2.93 Å) and 2 Sn at 3.00 Å", "Si3": "6 Ir at 2.37 to 2.67 Å and 2 Si at 2.86 Å"}, "shortest_distances_of_other_pairs_Å": {"Sn–Sn": 3.49}, "lowest_mixture_of_other_formulas": [{"formula": "IrSi", "space_group": "Pnma", "share_of_atoms": 0.5, "formation_energy_eV_per_atom": -0.731, "structure_is_from": "the Materials Project"}, {"formula": "Ir3Si2", "space_group": "P-3m1", "share_of_atoms": 0.312, "formation_energy_eV_per_atom": -0.68, "structure_is_by_analogy": true}, {"formula": "IrSn2", "space_group": "Fm-3m", "share_of_atoms": 0.188, "formation_energy_eV_per_atom": -0.298, "structure_is_from": "the Materials Project"}], "energy_above_that_mixture_meV_per_atom": 105}, "notes_on_the_results": {"notes": ["No lower state came from starting with parallel or opposed spins."]}, "run_times": {"relaxation_and_ground_state": ["The learned potential PET-MAD, first guess at the structure, which DFT may not use (8 atoms): 17 s on 4 vCPUs (AMD EPYC).", "Our DFT code, r²SCAN single point, 9 runs (8 atoms): from 16 s (280 k-points, light settings) to 33 s (240 k-points, spin-polarised, light settings) on 4 vCPUs (Intel Xeon), summing to 3.7 min.", "Our DFT code, r²SCAN single point, 5 runs: from 14 s (16 atoms, 140 k-points, spin-polarised, light settings) to 23 s (16 atoms, 120 k-points, spin-polarised, light settings) on 16 vCPUs, summing to 96 s.", "Our DFT code, r²SCAN relaxation, 2 runs (8 atoms): 14 s (320 k-points, 7 steps) and 47 s (672 k-points, 8 steps) on 16 vCPUs (Intel Xeon).", "Our DFT code, r²SCAN single point with band energies (8 atoms, 336 k-points, bands at 492 k-points): 14 s on 16 vCPUs (AMD EPYC).", "Our DFT code, r²SCAN single point with density of states (8 atoms, 180 k-points, 1,440-point k-mesh for the density of states): 12 s on 16 vCPUs (Intel Xeon).", "Our DFT code, r²SCAN+SOC single point with density of states (8 atoms, 180 k-points, 1,440-point k-mesh for the density of states): 82 s on 16 vCPUs (Intel Xeon).", "Together these used 87 vCPU-minutes."]}}